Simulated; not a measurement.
{"formula": "Cu2InGaO4", "space_group": "P-3m1", "property": "shifts of the vibrations at Γ with pressure", "method": {"name": "harmonic modes at Γ, from force constants by perturbation theory in r²SCAN, in cells with 2% less and more volume, with the shape and atoms relaxed", "program": "Our DFT code, with our own scripts for the modes and their slopes", "known_error": "In our tests on 14 insulators without moments, half of 62 measured slopes, all under 10 cm⁻¹ per GPa, were met within 0.4, and nine in ten within 1.1."}, "notes": ["A Grüneisen parameter is −d ln ν/d ln V, and a slope is that times the frequency over the bulk modulus, both at zero pressure and 0 K.", "Under 50 cm⁻¹ neither a Grüneisen parameter nor a slope counts as a value, since a small error in the forces can change them much.", "In our tests, two codes' Grüneisen parameters differed by up to 0.15 for lines above 170 cm⁻¹, and mostly by up to 0.4 for those from 90 to 150, and none under 90 was compared. For a line near 90 cm⁻¹ that pressure softens fast, they were −5.9 and −4.4.", "Polar modes are taken at their transverse frequencies.", "The remaining notes are on the crystal's structure and ground state.", "r²SCAN binds monovalent Cu in oxides too weakly against divalent Cu and the metal, by about 0.1 eV for each Cu atom in our test against measurement. So it makes Cu₂O unstable against CuO and Cu, though the real one is stable.", "r²SCAN puts Cu's and Ag's filled d levels too high, so such a compound's gap is typically 0.8 to 1.5 eV too narrow, and can close."], "values": {"highest_mode_slope_cm-1_per_GPa": 6.2, "highest_mode_gruneisen_parameter": 1.19, "least_gruneisen_parameter_of_modes_from_50_cm-1": -0.2, "modes": [{"frequency_cm-1": 44, "symmetry": "Eu", "allowed_in": "infrared", "gruneisen_parameter": null, "slope_cm-1_per_GPa": null, "kinetic_energy_and_motion": "In 38%, Ga 36%, O 24%"}, {"frequency_cm-1": 104, "symmetry": "Eg", "allowed_in": "Raman", "gruneisen_parameter": -0.2, "slope_cm-1_per_GPa": -0.2, "kinetic_energy_and_motion": "Cu 98%"}, {"frequency_cm-1": 127, "symmetry": "Eu", "allowed_in": "infrared", "gruneisen_parameter": 0.2, "slope_cm-1_per_GPa": 0.1, "kinetic_energy_and_motion": "Cu 63%, Ga 23%"}, {"frequency_cm-1": 201, "symmetry": "A2u", "allowed_in": "infrared", "gruneisen_parameter": 1.24, "slope_cm-1_per_GPa": 1.8, "kinetic_energy_and_motion": "In 49%, Ga 40%"}, {"frequency_cm-1": 241, "symmetry": "A1g", "allowed_in": "Raman", "gruneisen_parameter": 1.22, "slope_cm-1_per_GPa": 2.1, "kinetic_energy_and_motion": "Cu 86%"}, {"frequency_cm-1": 311, "symmetry": "Eu", "allowed_in": "infrared", "gruneisen_parameter": 2.63, "slope_cm-1_per_GPa": 5.7, "kinetic_energy_and_motion": "O 75%, Ga 22%"}, {"frequency_cm-1": 312, "symmetry": "A2u", "allowed_in": "infrared", "gruneisen_parameter": 1.19, "slope_cm-1_per_GPa": 2.6, "kinetic_energy_and_motion": "Cu 46%, Ga 35%, In 16%"}, {"frequency_cm-1": 351, "symmetry": "Eg", "allowed_in": "Raman", "gruneisen_parameter": 1.28, "slope_cm-1_per_GPa": 3.1, "kinetic_energy_and_motion": "O 100%"}, {"frequency_cm-1": 381, "symmetry": "Eg", "allowed_in": "Raman", "gruneisen_parameter": 0.89, "slope_cm-1_per_GPa": 2.4, "kinetic_energy_and_motion": "O 99%"}, {"frequency_cm-1": 399, "symmetry": "Eu", "allowed_in": "infrared", "gruneisen_parameter": 1.15, "slope_cm-1_per_GPa": 3.2, "kinetic_energy_and_motion": "O 81%, In 18%"}, {"frequency_cm-1": 617, "symmetry": "A2u", "allowed_in": "infrared", "gruneisen_parameter": 1.42, "slope_cm-1_per_GPa": 6.1, "kinetic_energy_and_motion": "O 79%, Cu 18%; stretches Cu–O"}, {"frequency_cm-1": 689, "symmetry": "A2u", "allowed_in": "infrared", "gruneisen_parameter": 1.22, "slope_cm-1_per_GPa": 5.9, "kinetic_energy_and_motion": "O 91%; stretches Cu–O"}, {"frequency_cm-1": 693, "symmetry": "A1g", "allowed_in": "Raman", "gruneisen_parameter": 1.18, "slope_cm-1_per_GPa": 5.7, "kinetic_energy_and_motion": "O 100%; stretches Cu–O"}, {"frequency_cm-1": 739, "symmetry": "A1g", "allowed_in": "Raman", "gruneisen_parameter": 1.19, "slope_cm-1_per_GPa": 6.2, "kinetic_energy_and_motion": "O 87%; stretches Cu–O"}], "bulk_modulus_GPa": 143, "percent_change_of_axes_for_1_percent_of_volume": {"a": 0.45, "c": 0.1}}, "structure": {"cell": {"a": 3.132, "c": 11.548}, "sites": [["Cu", "2d", "1/3", "2/3", 0.2584], ["In", "1a", 0, 0, 0], ["Ga", "1b", 0, 0, 0.5], ["O", "2d", "1/3", "2/3", 0.0992], ["O", "2d", "1/3", "2/3", 0.4177]], "relaxed_in": "r²SCAN", "starting_structure": "a calculated one from the Open Quantum Materials Database"}, "ground_state": {"method": "r²SCAN", "program": "our DFT code", "energy_above_hull_meV_per_atom": 66, "magnetic_order": "none"}, "repeats": [{"of": "the vibrations' shifts with pressure", "report": ["Where the record gives no value, any figure that this repeat has for it isn't a value either.", "The three cells' force constants were calculated again, by displacements in VASP with r²SCAN, which gives a Grüneisen parameter of −0.25 at 104 cm⁻¹ and 1.19 at 750 cm⁻¹. The strained cells and the bulk modulus are the first calculation's, and weren't repeated."]}], "notes_on_the_results": {"notes": ["A separate calculation of its harmonic spectrum, by frozen waves, found no imaginary mode at its own wavevectors."]}, "run_times": {"this_property": ["Our DFT code, r²SCAN relaxation in a fixed cell, 5 runs (8 atoms, 576 k-points): from 5 s (2 steps) to 10 s (4 steps) on 16 vCPUs (AMD EPYC), summing to 36 s.", "Our DFT code, r²SCAN DFPT Γ-point phonons with their ground state, 3 runs (8 atoms, 225 k-points): 11 to 24 s each on 16 vCPUs, summing to 53 s.", "Together these used 24 vCPU-minutes."]}}